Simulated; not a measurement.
{"formula": "Zn4TeSe3", "space_group": "R3m", "property": "point defect", "of": {"defect": "Te on Zn's site", "site": ["Zn", "3a", 0, 0, 0.4943]}, "method": {"name": "DD-RSH-CAM supercell at one k-point, with the atoms held where r²SCAN+rVV10 left them after a search in PBEsol, and corrected for its size", "program": "VASP 6.6.1, with our DFT code for the band gap and the permittivities, and pydefect 0.10.1 for the correction", "known_error": "This sort of defect wasn't checked systematically, but donors' levels deeper than 0.1 eV were 0.4 eV from measured ones on average, and anion vacancies' 0.2 eV."}, "notes": ["Charges from +4 to −2 were calculated, in a supercell of 56 atoms whose images lie 10.8 Å apart. There, at one mean-value k-point, away from Γ, VASP relaxed 27 defect structures with PBEsol, and then, with r²SCAN+rVV10, the best at each charge that the defect held. A relaxation stops, often at its first step in the second functional, once it is predicted to gain under 4 meV more in the first or 8 meV in the second, and that gain is counted. One that runs out of steps may have up to 50 meV left. The size correction (after Kumagai and Oba) uses a static permittivity of 9.6 to 9.8 by axis. Of three sites it is on the one that is lowest at a charge of +4, by 0.54 and 1.04 eV in PBEsol. Its other charges were started only there, and on another site its levels may differ. Of the four sites that Zn has, only three were calculated.", "Only the nearest neighbours are listed, so longer bonds may be left out.", "The remaining notes are on the crystal's structure and ground state.", "Without spin–orbit coupling, a narrow gap in r²SCAN+rVV10 of a compound of Sb, Te, Hg or Tl can be too wide as well as too narrow.", "With spin–orbit coupling a gap in r²SCAN+rVV10 is usually too narrow, so it needn't be nearer the real one than the gap without."], "caution": "Some of these results are doubtful; see the notes after them.", "values": {"host_band_gap_eV": 2.0, "stable_charges": [1, 0, -1, -2], "further_charges_may_be_stable": true, "transition_levels": [{"charges": "+1/0", "above_valence_band_eV": 0.24, "below_conduction_band_eV": 1.76}, {"charges": "0/-1", "above_valence_band_eV": 1.4, "below_conduction_band_eV": 0.6}, {"charges": "-1/-2", "above_valence_band_eV": 1.65, "below_conduction_band_eV": 0.35}]}, "structure": {"cell": {"a": 4.07, "c": 39.843}, "sites": [["Zn", "3a", 0, 0, 0], ["Zn", "3a", 0, 0, 0.2418], ["Zn", "3a", 0, 0, 0.4943], ["Zn", "3a", 0, 0, 0.7469], ["Te", "3a", 0, 0, 0.3077], ["Se", "3a", 0, 0, 0.061], ["Se", "3a", 0, 0, 0.5557], ["Se", "3a", 0, 0, 0.8083]], "relaxed_in": "r²SCAN+rVV10", "starting_structure": "a calculated one from the Alexandria database"}, "ground_state": {"method": "r²SCAN+rVV10", "program": "our DFT code", "energy_above_hull_meV_per_atom": 23, "magnetic_order": "none"}, "notes_on_the_results": {"notes": ["VASP then ran DD-RSH-CAM on five of the defect's structures and on the perfect cell, with the atoms held. Those are the states that were stable in r²SCAN or might become so, and the hybrid hasn't tested any other charge. The valence-band top is the perfect cell's highest level, moved by r²SCAN's step from its k-point to the true top, and the gap of 2.0 eV is DD-RSH-CAM's by our DFT code. These values leave out spin–orbit coupling, which narrows the ground state's gap by 0.27 eV. DD-RSH-CAM's share of exact exchange falls from 100% at short range to 15% at long range, which is the inverse of the crystal's electronic permittivity, and is half way between at 0.4 Å.", "As the Fermi level rises through the gap, the defect's charge seems to go from +1 to 0, then −1, then −2. (+1/0) lies 0.24 eV above the valence-band top and 1.76 eV below the conduction-band bottom. (0/−1) lies 1.40 eV above the valence-band top and 0.60 eV below the conduction-band bottom. (−1/−2) lies 1.65 eV above the valence-band top and 0.35 eV below the conduction-band bottom.", "Counting from the valence-band top, the study from r²SCAN+rVV10's energies, in HSE06's gap of 1.5 eV, has (+1/0) at 0.05 eV; (0/−1) at 1.06 eV; (−1/−2) at 1.34 eV. That puts (+1/0) 1.47 eV, (0/−1) 0.45 eV and (−1/−2) 0.18 eV below HSE06's conduction-band bottom.", "At a charge of +1, with one unpaired electron and 88% of the atoms' spin on one Te and one Se, it has 4 Se at 2.71 to 3.11 Å, where Zn had 4 Se at 2.47 Å, and lies 0.6 Å off the site. At a charge of 0, it has 3 Se at 2.69 to 2.73 Å, where Zn had 4 Se at 2.47 Å (of which 1 Se is now 3.47 Å away), and lies 0.9 Å off the site. At a charge of −1, with one unpaired electron and 68% of the atoms' spin on one Te, it has 3 Se at 2.66 to 3.14 Å and 1 Zn at 3.14 Å, where Zn had 4 Se at 2.47 Å (of which 1 Se is now 3.41 Å away), and lies 1.1 Å off the site, and one Se atom has moved 0.9 Å away from the defect's site. At a charge of −2, it has 2 Se at 2.63 to 2.93 Å and 2 Zn at 2.68 to 2.74 Å, where Zn had 4 Se at 2.47 Å (of which 2 Se are now 3.43 Å away), and lies 1.4 Å off the site, and one Se atom has moved 1.3 Å away from the defect's site.", "The study in r²SCAN has these doubts, which the hybrid hasn't tested. A separate search, for the crystal's doping limits, found this defect lower, with a formation energy at the valence-band top of 1.91 eV at a charge of +2 and 1.97 eV at +1, though perhaps on another site. So a stable charge or a level may be missing or wrong here."]}, "run_times": {"this_property": ["Our DFT code, r²SCAN DFPT permittivity and Born charges with their ground state (8 atoms, 128 k-points, 432-point k-mesh for the density and further k-points of its own for the field's response): 2.4 min on 4 vCPUs (AMD EPYC).", "Our DFT code, RPA@r²SCAN dielectric matrix at one q-point with its ground state (8 atoms, 4 k-points, 795 empty bands, 150 eV screening cutoff): 13 s on 16 vCPUs (AMD EPYC).", "Our DFT code, DD-RSH-CAM single point (8 atoms, 100 k-points): 63 s on 16 vCPUs (AMD EPYC).", "Our DFT code, r²SCAN single point, 2 runs (8 atoms): 8 s (64 k-points) and 9 s (256 k-points) on 4 vCPUs.", "Our DFT code, r²SCAN single point with band energies, 3 runs (8 atoms): from 7 s (64 k-points, bands at 3 k-points) to 22 s (64 k-points, bands at 48 k-points) on 4 vCPUs, summing to 36 s.", "Our DFT code, HSE06 single point (8 atoms, 100 k-points): 50 s on 16 vCPUs (AMD EPYC).", "Our DFT code, r²SCAN DFPT Γ-point phonons, permittivity and Born charges with their ground state (8 atoms, 128 k-points, 432-point k-mesh for the density and further k-points of its own for the field's response): 63 s on 16 vCPUs (AMD EPYC).", "pydefect, finite-size charge corrections, 29 runs: 1 to 3 s each on 4 vCPUs (AMD EPYC), summing to 73 s.", "Its runs, timed or not, include those on the perfect crystal, and the semilocal search for the defect's structures."]}}